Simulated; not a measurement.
{"formula": "Y4ScMg", "space_group": "P4/mmm", "property": "Bader charges", "method": {"name": "r²SCAN, with Bader's analysis of the density", "program": "our DFT code", "known_error": "In our tests on over 100 crystals, our DFT code's and VASP's mean charges of an element differed by 0.01 e in the median, and by about 0.3 e at most, in perchlorates, where our DFT code's match a calculation with all the electrons."}, "notes": ["A Bader charge is not an oxidation state: in a salt it's usually smaller, and in an alloy it also counts how the atoms share the space.", "Our own script averages the atoms' charges, and gives any maximum of the density on a bond between two like atoms of a non-metal or metalloid to those atoms.", "Electrons between the atoms, as in an electride, count as an atom's unless the density has a maximum there.", "The remaining notes are on the crystal's structure and ground state.", "r²SCAN can give a metal moments that are too large, or that the real one lacks, and can choose the wrong order."], "caution": "Some of these results are doubtful; see the notes after them.", "structure": {"cell": {"a": 3.668, "c": 13.536}, "sites": [["Y", "2g", 0, 0, 0.3453], ["Y", "2h", 0.5, 0.5, 0.1666], ["Sc", "1a", 0, 0, 0], ["Mg", "1d", 0.5, 0.5, 0.5]], "relaxed_in": "r²SCAN", "starting_structure": "a calculated one from the Alexandria database"}, "values": {"mean_charges_e": {"Y": null, "Sc": -0.67, "Mg": -0.94}, "mean_basin_volumes_Å3": {"Y": 27.9, "Sc": 34.6, "Mg": 32.1}, "electrons_outside_the_atoms_per_formula_unit": null}, "ground_state": {"method": "r²SCAN", "program": "our DFT code", "energy_above_hull_meV_per_atom": 45, "magnetic_order": "ferrimagnetic"}, "notes_on_the_results": {"notes": ["The density has maxima away from the nuclei, whose 0.42 electrons per formula unit belong to no atom.", "Some are so faint that a small change of the density could remove them. Y has +0.51 e with them and about +0.40 without, so its charge is not settled.", "The basins leave out 2% of the cell, where the density is under 0.001 electrons per bohr³ or belongs to no atom."]}, "run_times": {"this_property": ["Our DFT code, r²SCAN single point with Bader charges, 2 runs (6 atoms, 484 k-points, spin-polarised): 59 to 75 s each on 4 vCPUs (AMD EPYC)."]}}